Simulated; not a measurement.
{"formula": "LiAc2RuO6", "space_group": "C2/m", "property": "magnetocrystalline anisotropy and orbital moments", "method": {"name": "r²SCAN with spin–orbit coupling, in the projected form, by second variation", "program": "dft", "known_error": "On insulators with first-row d³ or high-spin d⁵ ions in our tests, it missed the measured anisotropy by up to 0.35 meV per magnetic atom. On eight of those in the DFT code, second variation missed by up to 0.13 meV, which was half of that crystal's measured value, and gave the wrong sign for one with a tiny anisotropy. r²SCAN has no unique form for spins that can tilt. On 60 random magnets with small cells, in the DFT code but with older PAW data and coarser k-meshes, the spin–orbit part in its multicollinear form, which we trust less, differed from the projected form's by a median of 21%, and had the other sign for 6. In the projected form, second variation came within 10% of self-consistent runs for 56 of the 58 of those that had both."}, "notes": ["With so heavy an element, second variation can be a third off a self-consistent result.", "With 4d and 5d ions we have set three insulators against measurements, whose sizes are uncertain by a factor of two or three. For SrRu₂O₆ and NaOsO₃ r²SCAN gave the measured easy axis, but a smaller size, by up to about five times, or fifteen with canting left out. For (NH₄)₂ReF₆, with rubidium standing in for its ammonium, it gave about twice the size that a powder's susceptibility suggests, and the other sign.", "The anisotropy is for 0 K, and includes the dipolar energy. We haven't tested the orbital moments against measurements.", "An element's sites are numbered as they come in the structure.", "The remaining notes are on the crystal's structure and ground state.", "The magnetic orders were compared without spin–orbit coupling, which is strong on Ru, and can change which is lowest.", "r²SCAN can choose the wrong magnetic order, or give one to a crystal that really has none."], "caution": "The crystal's structure or ground state is in some doubt; see the notes after the results.", "structure": {"cell": {"a": 9.756, "b": 5.602, "c": 5.689, "beta": 125.55}, "sites": [["Li", "2a", 0, 0, 0], ["Ac", "4i", 0.2506, 0, 0.7481], ["Ru", "2d", 0, 0.5, 0.5], ["O", "4i", 0.2582, 0, 0.201], ["O", "8j", 0.0303, 0.2565, 0.2896]], "relaxed_in": "r²SCAN", "starting_structure": "a calculated one from the Alexandria database"}, "values": {"anisotropy_constant_MJ_per_m3": 0.14, "anisotropy_energy_meV_per_magnetic_atom": 0.11, "easy_axis": "[0.14 1 0.59]", "hard_axis": "[−0.06 −0.47 1]", "direction_is_clear_of_the_known_error": false, "orbital_moments_μB": {"spins along [0.14 1 0.59]": {"Ru": -0.006, "O1": 0.006, "O2": 0.001}, "spins along [1 −0.28 0.99]": {"Ru": -0.003, "O1": -0.004, "O2": 0.006}}}, "ground_state": {"method": "r²SCAN", "program": "dft", "energy_above_hull_meV_per_atom": 0, "magnetic_order": "antiferromagnetic"}, "notes_on_the_results": {"notes": ["In the calculated order, spins are opposed in all of the Ru–Ru pairs at 5.60 Å and in half at 5.63 Å. The real crystal's pattern can be another.", "Spin–orbit coupling is added to the collinear state by second variation. In r²SCAN the spin moments within atomic spheres are Ru ±1.55, O1 ±0.12, O2 ±0.11 μB. Without spin–orbit coupling, and on a rough k-mesh, the gap is about 1.3 eV.", "The easiest direction comes out as [0.14 1 0.59]. Spins along [1 −0.28 0.99] cost 0.113 meV per magnetic atom more, and along [−0.06 −0.47 1], the hardest, 0.251. The barrier between the first two is K = 0.143 MJ/m³, to within about 0.002 from the k-points and their smearing. In our tests on insulators semilocal functionals have missed by as much as this K, so which direction is easiest is in some doubt. The order has less symmetry than the crystal, and this is for the domain whose spins are reversed by the shortest step along [1 −1 0] and kept by that along [110].", "In meV per magnetic atom, the energy along [1 −0.28 0.99] less that along [0.14 1 0.59] is made of +0.123 from spin–orbit coupling in second variation and −0.010 from the dipolar fields between the atoms (without a sample's shape). Half the change in each element's spin–orbit energy is Li +0.000, Ac +0.055, Ru +0.054, O +0.006. That splits what two elements cause together equally between them, and would add up to the first part if second order were exact.", "Orbital moments are means over a site's atoms, projected on orthogonalised (Löwdin) atomic orbitals, in second variation, and positive where parallel to the atom's spin.", "The dipolar part is summed over the spin density of the run without spin–orbit coupling. It leaves out each atom's field on itself, taking an atom to be all the points that lie nearest to it.", "In its projected form, r²SCAN sees the spin density only along the direction that is being tested, so a tilt of the spins away from that direction has no exchange field.", "The finest k-mesh has 256 points, with a smearing of 0.05 eV. The directions are compared by their free energies at that smearing. The PAW data and the cutoff, of 594 eV, are the defaults of the DFT code.", "The remaining notes are on the crystal's structure and ground state.", "Without a U, the gap in r²SCAN of a compound with moments on an open d shell can be several times too narrow."]}, "run_times": {"this_property": ["r²SCAN single point (20 atoms, 32 k-points, spin-polarised): 35 s on 4 vCPUs (Intel Xeon).", "NumPy and SciPy, dipolar sum over the spin density: 17 s on 4 vCPUs (Intel Xeon).", "r²SCAN single point with force-theorem magnetic anisotropy, continued from the converged state, 2 runs (20 atoms, 32 k-points, spin-polarised): 2.4 min and 9.4 min (256-point k-mesh for the non-self-consistent bands) on 4 vCPUs (Intel Xeon).", "Together these used 51 vCPU-minutes."]}}